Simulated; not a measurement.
{"formula": "NaYMgWO6", "space_group": "P2_1", "property": "Seebeck coefficient against doping and temperature", "of": {"carriers": "holes"}, "method": {"name": "Boltzmann equation at a constant relaxation time, on r²SCAN's bands with spin–orbit coupling", "program": "The DFT code and BoltzTraP2 26.3.1", "known_error": "In our only tests with gaps over 1 eV in r²SCAN, on three oxides and TiCoSb, whose gaps reach 2.2 eV, it fell short of all 14 measured coefficients, typically by a third."}, "notes": ["BoltzTraP2 interpolated the bands from 108 k-points that symmetry leaves distinct, and misses further points near the edges by about 2 meV.", "Each mass is that of one parabolic band with as many holes and the same conductivity or Seebeck coefficient.", "The values without an axis are for grains of all orientations side by side. In so low a symmetry the axes are the conductivity's principal ones, which are found anew at each doping and temperature.", "While one sign of carrier conducts, the coefficient depends on how the relaxation time changes with energy, and not on its length. The second set of values has scattering in proportion to the density of states, which in doped crystals missed measurements by more, nearly always falling short, and sometimes had the wrong sign.", "Doping only moves the Fermi level in the static crystal's bands, which is crude at 10²¹ per cm³. Phonon drag and polarons are left out, and whether the crystal can be so doped or so heated isn't calculated.", "The remaining notes are on the crystal's structure and ground state.", "In a wide-gap oxide of Ti, V, Nb, Ta, Mo or W, the gap in r²SCAN is typically 0 to 15% below the measured edge of absorption, by our tests."], "caution": "Some of these results are doubtful; see the notes after them.", "values": {"net_doping_per_cm3": [1e+18, 1e+19, 1e+20, 1e+21], "seebeck_coefficient_microvolt_per_K": {"300 K": [770, 571, 374, 184], "600 K": [837, 639, 440, 243], "900 K": [874, 676, 477, 279]}, "seebeck_coefficient_with_scattering_by_density_of_states_microvolt_per_K": {"300 K": [692, 493, 298, 124], "600 K": [797, 599, 401, 209], "900 K": [847, 649, 451, 255]}, "seebeck_coefficient_by_axis_microvolt_per_K": {"best conducting": {"300 K": [760, 561, 364, 172], "600 K": [822, 624, 426, 227], "900 K": [858, 660, 462, 264]}, "second": {"300 K": [800, 602, 405, 216], "600 K": [859, 661, 462, 264], "900 K": [886, 687, 489, 290]}, "third": {"300 K": [755, 557, 360, 171], "600 K": [855, 657, 459, 266], "900 K": [916, 718, 520, 325]}}, "conductivity_over_relaxation_time_1e18_per_ohm_m_s": {"300 K": [0.0031, 0.031, 0.31, 2.7], "600 K": [0.0018, 0.018, 0.18, 1.7], "900 K": [0.0013, 0.013, 0.13, 1.3]}, "conductivity_over_relaxation_time_by_axis_1e18_per_ohm_m_s": {"best conducting": {"300 K": [0.0061, 0.061, 0.6, 5.1], "600 K": [0.0032, 0.032, 0.32, 2.9], "900 K": [0.0022, 0.022, 0.22, 2.0]}, "second": {"300 K": [0.0024, 0.024, 0.24, 2.2], "600 K": [0.0018, 0.018, 0.18, 1.7], "900 K": [0.0014, 0.014, 0.14, 1.4]}, "third": {"300 K": [0.00083, 0.0083, 0.081, 0.67], "600 K": [0.00048, 0.0048, 0.048, 0.45], "900 K": [0.0004, 0.004, 0.04, 0.39]}}, "fermi_level_below_the_valence_band_top_eV": {"300 K": [-0.17, -0.11, -0.05, 0.01], "600 K": [-0.41, -0.29, -0.17, -0.05], "900 K": [-0.66, -0.48, -0.31, -0.12]}, "conductivity_mass_in_electron_masses": {"300 K": [9.0, 9.1, 9.2, 11], "600 K": [16, 16, 16, 17], "900 K": [21, 21, 21, 22]}, "seebeck_mass_in_electron_masses": {"300 K": [8.5, 8.5, 8.5, 8.4], "600 K": [7.2, 7.2, 7.1, 6.9], "900 K": [6.3, 6.3, 6.3, 6.2]}, "highest_power_factor_over_relaxation_time_1e10_W_per_m_K2_s": {"300 K": 9.0, "600 K": 10, "900 K": 9.9}, "doping_at_that_power_factor_per_cm3": {"300 K": 1e+21, "600 K": 1e+21, "900 K": 1e+21}, "seebeck_coefficient_at_that_power_factor_microvolt_per_K": {"300 K": 184, "600 K": 243, "900 K": 279}, "gap_of_these_bands_eV": 3.91}, "structure": {"cell": {"a": 5.334, "b": 5.499, "c": 7.782, "beta": 90.32}, "sites": [["Na", "2a", 0.2471, 0, 0.0013], ["Y", "2a", 0.2636, 0.0967, 0.5007], ["Mg", "2a", 0.2499, 0.5414, 0.7527], ["W", "2a", 0.2392, 0.5346, 0.2363], ["O", "2a", 0.0529, 0.2153, 0.778], ["O", "2a", 0.075, 0.2346, 0.2172], ["O", "2a", 0.1469, 0.5009, 0.4955], ["O", "2a", 0.3272, 0.5637, 0.0117], ["O", "2a", 0.4418, 0.8129, 0.3132], ["O", "2a", 0.4665, 0.8375, 0.6868]], "relaxed_in": "r²SCAN", "starting_structure": "a calculated one from the Open Quantum Materials Database"}, "ground_state": {"method": "r²SCAN", "program": "dft", "energy_above_hull_meV_per_atom": 0, "magnetic_order": "none"}, "notes_on_the_results": {"notes": ["The holes are so heavy that they may hop rather than move in bands, which the calculation assumes.", "The bands have a gap of 3.91 eV, against a gap of 4.00 eV without spin–orbit coupling.", "Within 0.3 eV of their top, the valence bands have maxima at the zone-boundary point k = (0, 0, 0.5) (one valley), at the zone-boundary point k = (0.5, 0, −0.5) (one valley, 0.01 eV lower), at a point near k = (0.32, 0, 0.35) (2 valleys, in one spin–orbit branch, 0.08 eV lower), at the zone-boundary point k = (0.5, 0, 0) (one valley, in one spin–orbit branch, 0.10 eV lower) and further off at other points. Here k is in the reciprocal axes of the conventional cell. Valleys with a barrier of under 15 meV between them count as one. Where the coupling parts the spins, a valley that is named for a point may lie beside it.", "The highest power factor is sought among the dopings of 10¹⁷ to 10²¹ per cm³ that give the coefficient the carriers' own sign, and leave the Fermi level within 0.5 eV of the gap. At 300, 600 and 900 K it is still rising at one of those limits."]}, "run_times": {"this_property": ["r²SCAN+SOC single point with band energies, 2 runs (20 atoms, 36 k-points): 59 s (bands at 57 k-points) and 73 s (bands at 83 k-points) on 16 vCPUs (Intel Xeon).", "BoltzTraP2, band interpolation and Boltzmann transport (20 atoms, 40 bands, 108 irreducible k-points): 8 s on 4 vCPUs (AMD EPYC).", "BoltzTraP2, band interpolation and search for valleys (20 atoms, 40 bands, 108 irreducible k-points): 2 s on 4 vCPUs (AMD EPYC).", "Together these used 36 vCPU-minutes."]}}